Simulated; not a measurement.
{"reaction": "LiH → Li + H", "what": "Loss of H from lithium hydride as a radical, in the gas", "about": "Each species is calculated as one uncharged molecule in vacuum, in its lowest form found, whatever its form in a real solid, liquid or vapour. Molecules are chosen to fill series, and some have never been made.", "series": ["Loss of H from MH as a radical, in the gas", "Loss of X from LiX as a radical, in the gas"], "method": {"program": "The DFT code, in Gaussian basis sets, with all electrons and scalar relativity (X2C).", "structures": "Shapes, conformers and spins were searched with the learned potential OrbMol-v2. The lowest few of each spin were then relaxed in PBE0-D3(BJ), which also gave the harmonic vibrations. That used x2c-TZVPPall on C and H, and the energies' basis on other atoms.", "energies": "Single points on those structures, each with a search for lower electronic states, in x2c-TZVPPall (quadruple zeta from K on) with added diffuse functions, and with no counterpoise correction. Open shells are unrestricted, and so is a singlet where that lowers it. Each species has the spin that is lowest in ωB97M-V, which is the main method. ωB97M(2) is a double hybrid.", "CCSD(T)": "On restricted Hartree–Fock orbitals, in x2c-TZVPPall, plus MP2's change on going to x2c-QZVPPall with added diffuse functions. Hf to Hg instead have cc-pwCVTZ-PP and cc-pwCVQZ-PP, with core potentials. The valence is correlated, with any shells just under it, and the rest is frozen. It isn't extrapolated to a complete basis.", "thermal_terms": "An ideal gas at 1 bar, of rigid rotors with PBE0-D3(BJ)'s unscaled harmonic vibrations. The entropy of modes under about 100 cm⁻¹ is damped by Grimme's formula. Only one conformer counts, so entropies and free energies of floppy molecules are rough. All the methods share these terms, and the spin–orbit shift.", "charges_and_bond_orders": "Intrinsic charges and spin populations come from the DFT code's own form of intrinsic atomic orbitals, and bond orders are Wiberg–Mayer indices in similar orbitals.", "spin_orbit_coupling": "Only degenerate radicals' first-order lowering is counted, from their PBE0 orbitals, or for a free atom from the DFT code's built-in PBE atom."}, "check_against_measurements": "This reaction counts as unchecked, as the check had too few cases like it. On 36 measured main-group bond enthalpies (nearly all to H, halogens or alkyls, and none of them to Ga or In), ωB97M-V is off by a mean of 10 kJ/mol (3.1%), and passes the marks that were set beforehand.", "check_of_the_search": "Of 139 random reactions that were searched again, with 2.5 times the effort and other random starts, 0 of 263 species and 2 of 32 saddles came out over 4 kJ/mol lower. The largest fall in a barrier was 41 kJ/mol (13%). The reaction enthalpies moved by a mean of 0.1 kJ/mol (0.04%). That leaves out 1 whose repeat hadn't ended.", "products_less_reactants": {"enthalpy_at_298_K_kJ_per_mol": {"ωB97M-V": 247.4, "PBE0-D3(BJ)": 216.2, "r²SCAN-D4": 227.5, "ωB97M(2)": 234.2, "CCSD(T)": 238.1}, "agreement": "The 5 values agree on its sign. They span 31 kJ/mol, or 13% of ωB97M-V's.", "its_parts_kJ_per_mol": {"ωB97M-V electronic energy": 252.1, "spin–orbit shift": 0.0, "PBE0-D3(BJ) zero-point energy": -8.4, "heating to 298 K": 3.7}, "PBE0-D3(BJ)_entropy_at_298_K_J_per_mol_K": 83, "ωB97M-V_Gibbs_energy_at_1_bar_kJ_per_mol": {"298 K": 223, "500 K": 205, "700 K": 187}, "D3(BJ)_dispersion's_part_of_PBE0's_value_kJ_per_mol": 0.5}, "the_broken_bond_in_PBE0-D3(BJ)": {"ligand": "H", "distances_Å": {"Li–H": 1.6}, "bond_order": 0.64, "relaxed_force_constant_N_per_m": 103, "ligand's_intrinsic_charge_e": -0.62, "ligand's_Bader_charge_e": -0.89, "electronic_energy_to_part_the_unrelaxed_fragments_kJ_per_mol": 219, "their_relaxation_afterwards_kJ_per_mol": {"the rest": 0, "the ligand": 0}}, "ceilings_on_the_rate": {"method": "A rough ceiling, as no path was searched: the equilibrium constant, times the rate at which the two products would rejoin if every collision of hard spheres 5 Å across did so, and at most kT/h. A barrier to rejoining, a change of spin or the need to line up makes the real rate lower, perhaps by powers of ten. It's the forward rate alone, in the high-pressure limit, so a small molecule at a reactor's pressure can be far slower, and a surface far faster. The rates aren't checked against measurements, and an error of 10 kJ/mol changes one 8-fold at 300 °C. The methods share their entropies, whose error can be tenfold too, and isn't in the spread.", "200 °C": {"log10_of_the_rate_per_s": {"ωB97M-V": -12.3, "PBE0-D3(BJ)": -8.9, "r²SCAN-D4": -10.1, "ωB97M(2)": -10.9, "CCSD(T)": -11.3}, "spread_across_methods_in_powers_of_ten": 3.5, "in_ωB97M-V": {"set_by": "the products' parting", "ΔH_kJ_per_mol": 249, "log10_of_the_prefactor_of_exp(−ΔH/RT)_per_s": 15.2}}, "300 °C": {"log10_of_the_rate_per_s": {"ωB97M-V": -7.6, "PBE0-D3(BJ)": -4.7, "r²SCAN-D4": -5.7, "ωB97M(2)": -6.4, "CCSD(T)": -6.7}, "spread_across_methods_in_powers_of_ten": 2.8, "in_ωB97M-V": {"set_by": "the products' parting", "ΔH_kJ_per_mol": 250, "log10_of_the_prefactor_of_exp(−ΔH/RT)_per_s": 15.3}}, "400 °C": {"log10_of_the_rate_per_s": {"ωB97M-V": -4.2, "PBE0-D3(BJ)": -1.8, "r²SCAN-D4": -2.6, "ωB97M(2)": -3.2, "CCSD(T)": -3.5}, "spread_across_methods_in_powers_of_ten": 2.4, "in_ωB97M-V": {"set_by": "the products' parting", "ΔH_kJ_per_mol": 251, "log10_of_the_prefactor_of_exp(−ΔH/RT)_per_s": 15.3}}}, "species": [{"species": "LiH", "name": "lithium hydride", "formula": "HLi", "spin": "singlet", "starts_relaxed": {"by the learned potential": 8, "by DFT, until clearly higher": 1}, "in_PBE0-D3(BJ)": {"bonds_to_the_centre": [{"ligand": "H", "count": 1, "distances_Å": {"Li–H": 1.6}, "bond_order": 0.64, "relaxed_force_constant_N_per_m": 103, "ligand's_intrinsic_charge_e": -0.62}], "centre's_charge_e": {"intrinsic": 0.62, "Bader": 0.89}, "dipole_moment_D": 5.76, "highest_filled_level_eV": -5.44, "orbital_gap_eV": 4.33, "zero_point_energy_kJ_per_mol": 8.4, "entropy_at_298_K_J_per_mol_K": 171, "strongest_harmonic_infrared_bands_[cm⁻¹,km/mol]": [[1406, 159]], "atoms_Å": "Li 0.000 0.000 0.000; H -1.571 -0.214 -0.213"}}, {"species": "Li", "name": "lithium atom", "formula": "Li", "spin": "doublet", "⟨S²⟩_in_ωB97M-V": 0.75, "in_PBE0-D3(BJ)": {"centre's_intrinsic_spin_population": 1.0, "dipole_moment_D": 0.0, "highest_filled_level_eV": -3.81, "orbital_gap_eV": 3.04, "zero_point_energy_kJ_per_mol": 0.0, "entropy_at_298_K_J_per_mol_K": 139, "atoms_Å": "Li 0.000 0.000 0.000"}}, {"species": "H", "name": "hydrogen atom", "formula": "H", "smiles": "[H]", "spin": "doublet", "⟨S²⟩_in_ωB97M-V": 0.75}], "run_times": ["search over shapes, conformers and spins, with the learned potential OrbMol-v2 (2 atoms): 12 s on 4 vCPUs (AMD EPYC).", "PBE0-D3(BJ) relaxations and vibrations, in the DFT code, 3 runs (1 to 2 atoms): 4 to 8 s each on 4 vCPUs (AMD EPYC, Intel Xeon).", "single points in four functionals, with PBE0's charges and bond orders, in the DFT code, 3 runs (1 to 2 atoms): 7 to 17 s each on 4 vCPUs (AMD EPYC, Intel Xeon).", "CCSD(T) in a triple-zeta basis, and MP2 in a quadruple-zeta one, in the DFT code, 3 runs (1 to 2 atoms): 2 to 5 s each on 4 vCPUs (AMD EPYC).", "PBE0-D3(BJ) single points of the two unrelaxed fragments, in the DFT code (1 atoms): 5 s on 4 vCPUs (AMD EPYC)."]}